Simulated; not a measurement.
{"case": "Ti in place of Co at the interface of CoSi₂(001) on Si(001), sevenfold", "method": "The results below are calculated by density functional theory, and not measured. Each follows the name of its functional. The learned potential PET-MAD relaxed 125 starting structures. From its lowest, undistorted sites and displacements of the best, r²SCAN in our DFT code (PAW, 500 eV, Gaussian smearing of 0.1 eV) relaxed 18 to 0.02 eV/Å on a shifted 3×3 k-mesh, and gave the listed sites' values on 6×6. The slab has a dipole correction. Its two ends are held, at the distance that PET-MAD's relaxation or else the clean cell gave, unless r²SCAN's stress across it was over 0.3 GPa and so reset that. HSE06, also in our DFT code, ran on the whole cell at r²SCAN's structures. Its value is its difference from r²SCAN on 4×4, added to r²SCAN's. Taking that on 3×3 instead moves the energies and shifts that are given by up to 0.06 eV. For 4 of HSE06's sites our DFT code warned that a state with a gap or unpaired electrons might lie lower, which wasn't pursued. Band edges are the bulk crystal's in the same functional, placed in the cell by the potential at its atoms. For the lower density, only each region's lowest site, and any undistorted rival of a distorted one, were relaxed again by r²SCAN in a wider cell, with spin where they had it and values on 3×3. The meshes leave a change of under about 0.03 eV between the densities unresolved. A site has spin only where a moment is given. Nothing has spin–orbit coupling.", "check_against_measurements": "This method failed its check against measurements: r²SCAN missed 14 segregation and partition energies at silicides and germanides by 0.46 eV (root mean square), against 0.28 eV for guessing zero, though nearly all of those rest on one study each and about half weren't at equilibrium. Its shifts at the lowest site missed 22 measured changes in the effective barrier, mostly at unknown densities of dopant, by 0.26 eV, against 0.29 eV for guessing no change, and had the right sign for only 11 of the 15 that were 0.1 eV or more. No measurement tested the segregation energy from the semiconductor's interior, which site is lowest, the barriers themselves, or any value in HSE06 or at the lower density.", "numerical_checks": "In 24 cases at contacts, r²SCAN single points in VASP came within 0.08 eV of our DFT code's for one segregation energy each and any shift, and a finer k-mesh moved those by up to 0.04 eV. A longer search found no lower site for that energy but for a form of Se in Si that only a dense sheet can take. A slab thinner by a fifth moved four dopants' energies at one contact by up to 0.07 eV from the semiconductor's interior and 0.13 eV from the metal's.", "limits": "This is one ordered interface at 0 K, with one dopant atom in each cell. It has no steps, dislocations, vacancies, clusters or second phases, which can dominate a real sample, and nothing tests whether so much of the dopant would dissolve.", "interface": "Calculated figures here are r²SCAN's, unless another method is named. CoSi₂ (fluorite type, space group Fm-3m, with a = 5.32 Å before straining) is laid with its (001) face on Si(001), and its [1 0 0] direction along the semiconductor's [1 0 0]. The semiconductor has r²SCAN's own lattice, and the contact is strained to fit it, by +2.4% both along that direction and across it. That leaves it under a mean tension of 3.8 GPa, which a relaxed film lacks. That stress lowers a dopant's energy inside the contact by about 0.12 eV for each 5 Å³ that it adds, and does the opposite for one that shrinks the crystal. The Si ends in a plane of 4 Si, with 2 bonds between those atoms. The next plane has 4 Co, and the one over it 8 Si. The bonds from the semiconductor to the contact, up to 1.2 times the sum of the covalent radii, are 12 Si–Co of 2.31 to 2.33 Å and 4 Si–Si of 2.48 Å. Each Co atom at the interface has seven Si neighbours. The slab has 30 Å of the semiconductor under 14 Å of the contact. The contact's far face is held on the strained crystal's sites, and is bare. Hydrogen closes every bond of the semiconductor's far face. The learned potential PET-MAD searched over where each crystal ends and how the two lie, with single atoms of Co and Si added or removed, and r²SCAN relaxed 10 of its lowest structures. This one was picked for its whole plane of sevenfold Co, and lay about 0.1 J/m² over the lowest. Short anneals with that potential then found no lower arrangement of the same atoms. The search may have missed a lower structure, and kept only abrupt ones, so any mixing or further reaction of the two crystals is left out. The structure wasn't compared with a measured one.", "definitions": "The segregation energy is that of the cell with Ti on the lowest site found at the interface, less that with it on the lowest found in one side's interior, both in place of Co. It is negative where the dopant prefers the interface, which reaches from about 3.8 Å under the boundary to 3.8 Å over it. The boundary is the height at which Si, below, meets CoSi₂. The energies in sites count from that lowest site at the interface. Every cell is neutral and has one dopant, so in an interior too the dopants form a sheet. Its carriers can pass to the other side, 1 to 2 nm away, so that reference isn't a bulk crystal's at a set Fermi level. The shift is the doped cell's barrier for electrons less the clean cell's, from the electrostatic potential at the deep atoms of each side, so that it includes any band bending in the first 1 to 2 nm. The barrier for holes changes by as much the other way. A barrier lies between the Fermi level and a band edge of bulk Si, and is negative where the Fermi level is in that band. Ti was also tried in place of Si or as an interstitial, with DFT only where the potential put that near the lowest. Sites that replace different atoms are compared at the chemical potentials that the crystals Si and CoSi₂ set.", "warnings": ["In r²SCAN the fit leaves CoSi₂ under a mean tension of 3.8 GPa, which can move a misfitting dopant's energy there by tenths of an eV from a relaxed film's.", "Some of these results are doubtful; see the notes after them."], "dopant_density_in_1e14_per_cm2": 1.69, "segregation_energy_eV": {"from the interior of CoSi₂": {"r2SCAN": -0.83, "HSE06": -0.7}}, "electron_barrier_shift_eV": {"r2SCAN": -0.15, "HSE06": -0.18}, "lowest_site_at_the_interface": {"relaxed_in": "r2SCAN", "place": "the first atomic layer of CoSi₂", "sort": "in place of Co", "height_over_the_boundary_A": 0.6, "neighbours": "7 Si at 2.43 to 2.62 Å", "replaces_atom": 101, "moved_off_that_site_A": 0.5}, "barriers_eV": {"r2SCAN": {"clean": {"for electrons": 0.49, "for holes": 0.28}, "doped": {"for electrons": 0.34, "for holes": 0.43}}, "HSE06": {"clean": {"for electrons": 0.68, "for holes": 0.47}, "doped": {"for electrons": 0.5, "for holes": 0.65}}}, "at_a_lower_density_in_r2SCAN": {"dopant_density_in_1e14_per_cm2": 0.84, "segregation_energy_eV": {"from the interior of CoSi₂": -0.55}, "electron_barrier_shift_eV": -0.01, "neighbours_at_the_interface": "10 Si at 2.44 to 2.89 Å and 4 Co at 3.09 Å"}, "over_all_sorts_of_site_in_r2SCAN": {"lowest_sort": {"at the interface": "as an interstitial", "inside Si": "as an interstitial", "inside CoSi₂": "as an interstitial"}, "segregation_energy_eV": {"from the interior of Si": -3.13, "from the interior of CoSi₂": -0.35}, "electron_barrier_shift_eV": -0.15}, "sites": [{"relaxed_in": "r2SCAN", "place": "the interior of Si", "sort": "as an interstitial", "height_over_the_boundary_A": -16.8, "neighbours": "10 Si at 2.46 to 2.78 Å", "moment_muB": {"r2SCAN": 2.4}, "counts_as_the_interface": false, "energy_eV": {"r2SCAN": 1.61}, "raises_the_upper_ends_levels_against_the_lowers_by_eV": {"r2SCAN": 0.48}}, {"relaxed_in": "r2SCAN", "place": "the first atomic layer of CoSi₂", "sort": "in place of Co", "height_over_the_boundary_A": -0.1, "neighbours": "6 Si at 2.41 to 2.86 Å and 1 Co at 2.92 Å", "replaces_atom": 101, "moved_off_that_site_A": 1.2, "counts_as_the_interface": true, "energy_eV": {"r2SCAN": 0.08, "HSE06": 0.02}, "electron_barrier_shift_eV": {"r2SCAN": -0.21, "HSE06": -0.28}}, {"relaxed_in": "r2SCAN", "place": "the interface", "sort": "as an interstitial", "height_over_the_boundary_A": 0.2, "neighbours": "6 Si at 2.58 to 2.78 Å and 5 Co at 2.70 to 2.79 Å", "counts_as_the_interface": true, "energy_eV": {"r2SCAN": -1.52, "HSE06": -1.59}, "electron_barrier_shift_eV": {"r2SCAN": -0.15, "HSE06": -0.17}}, {"relaxed_in": "r2SCAN", "place": "the first atomic layer of CoSi₂", "sort": "in place of Co", "height_over_the_boundary_A": 0.6, "neighbours": "7 Si at 2.43 to 2.62 Å", "replaces_atom": 101, "moved_off_that_site_A": 0.5, "counts_as_the_interface": true, "energy_eV": {"r2SCAN": 0.0, "HSE06": 0.0}, "electron_barrier_shift_eV": {"r2SCAN": -0.15, "HSE06": -0.18}}, {"relaxed_in": "r2SCAN", "place": "the third atomic layer of CoSi₂", "sort": "in place of Co", "height_over_the_boundary_A": 2.4, "neighbours": "8 Si at 2.42 to 2.82 Å and 2 Co at 3.23 Å", "replaces_atom": 111, "moved_off_that_site_A": 0.7, "largest_move_of_another_atom_A": 0.8, "counts_as_the_interface": true, "energy_eV": {"r2SCAN": 0.33}, "electron_barrier_shift_eV": {"r2SCAN": -0.04}}, {"relaxed_in": "r2SCAN", "place": "the third atomic layer of CoSi₂", "sort": "in place of Co", "height_over_the_boundary_A": 3.4, "neighbours": "8 Si at 2.48 to 2.71 Å", "replaces_atom": 104, "counts_as_the_interface": true, "energy_eV": {"r2SCAN": 0.79}, "electron_barrier_shift_eV": {"r2SCAN": 0.04}}, {"relaxed_in": "r2SCAN", "place": "the interior of CoSi₂", "sort": "in place of Co", "height_over_the_boundary_A": 7.9, "neighbours": "8 Si at 2.47 to 2.67 Å", "replaces_atom": 131, "counts_as_the_interface": false, "energy_eV": {"r2SCAN": 0.83, "HSE06": 0.7}}, {"relaxed_in": "r2SCAN", "place": "the interior of CoSi₂", "sort": "as an interstitial", "height_over_the_boundary_A": 8.3, "neighbours": "8 Si at 2.49 to 2.50 Å and 6 Co at 2.56 to 2.70 Å", "counts_as_the_interface": false, "energy_eV": {"r2SCAN": -1.17}}], "change_in_an_electrons_potential_energy": {"about": "In r²SCAN, with the dopant on that lowest site: the median over the other atoms in slices of 4 Å, against the deep atoms of Si.", "height_over_the_boundary_A": [-30, -26, -22, -18, -14, -10, -6, -2, 2, 6, 10, 14], "eV": [0.0, 0.0, 0.0, 0.0, 0.0, 0.0, -0.01, 0.02, 0.05, 0.12, 0.14, 0.15]}, "structures": {"about": "Cartesian positions in Å, both relaxed in r²SCAN. The doped one has the lowest site at the interface, and began from PET-MAD's relaxed structure. Atoms count from 1.", "cell": [[7.6993, 0.0, 0.0], [0.0, 7.6993, 0.0], [0.0, 0.0, 59.48]], "boundary_z": 38.18, "held_atoms": [1, 2, 9, 10, 17, 18, 25, 26, 33, 34, 35, 36, 37, 38, 39, 40, 146, 147, 148, 154, 155, 156, 162, 163, 164, 170, 171, 172], "clean": ["Si 1.599 5.771 7.873", "Si 1.946 7.696 9.159", "Si 3.868 3.846 10.517", "Si 3.832 5.771 11.877", "Si 5.757 1.921 13.237", "Si 5.760 3.846 14.598", "Si 7.685 7.695 15.959", "Si 7.686 1.921 17.321", "Si 1.598 1.921 7.873", "Si 1.947 3.846 9.159", "Si 3.867 7.696 10.517", "Si 3.832 1.921 11.877", "Si 5.757 5.771 13.238", "Si 5.760 7.696 14.598", "Si 7.686 3.845 15.959", "Si 7.686 5.770 17.320", "Si 5.449 5.771 7.873", "Si 5.796 7.695 9.159", "Si 0.018 3.846 10.518", "Si 7.681 5.771 11.877", "Si 1.907 1.921 13.237", "Si 1.911 3.846 14.598", "Si 3.836 7.695 15.959", "Si 3.837 1.921 17.321", "Si 5.449 1.921 7.873", "Si 5.797 3.846 9.158", "Si 0.018 7.695 10.518", "Si 7.681 1.921 11.877", "Si 1.907 5.771 13.238", "Si 1.911 7.696 14.598", "Si 3.836 3.845 15.959", "Si 3.837 5.770 17.320", "H 0.125 5.770 7.671", "H 2.165 5.771 6.500", "H 2.165 1.922 6.500", "H 0.125 1.922 7.671", "H 3.975 5.770 7.671", "H 6.015 5.771 6.500", "H 3.975 1.921 7.671", "H 6.015 1.921 6.500", "Si 1.912 5.770 18.681", "Si 1.913 7.694 20.043", "Si 3.838 3.846 21.404", "Si 3.840 5.770 22.767", "Si 5.765 1.920 24.123", "Si 5.766 3.842 25.487", "Si 7.691 7.698 26.848", "Si 7.692 1.920 28.217", "Si 1.918 5.770 29.559", "Si 1.920 7.683 30.931", "Si 3.845 3.857 32.292", "Si 1.912 1.920 18.682", "Si 1.913 3.846 20.042", "Si 3.838 7.694 21.404", "Si 3.840 1.920 22.763", "Si 5.765 5.770 24.129", "Si 5.766 7.697 25.487", "Si 7.691 3.841 26.848", "Si 7.692 5.770 28.201", "Si 1.918 1.920 29.581", "Si 1.920 3.857 30.931", "Si 3.845 7.683 32.292", "Si 5.762 5.770 18.681", "Si 5.763 7.694 20.043", "Si 7.688 3.846 21.404", "Si 7.689 5.770 22.767", "Si 1.915 1.920 24.123", "Si 1.916 3.842 25.487", "Si 3.841 7.699 26.848", "Si 3.843 1.920 28.217", "Si 5.768 5.770 29.559", "Si 5.769 7.682 30.931", "Si 7.694 3.857 32.292", "Si 5.762 1.921 18.682", "Si 5.763 3.846 20.043", "Si 7.688 7.694 21.404", "Si 7.689 1.920 22.763", "Si 1.915 5.770 24.128", "Si 1.916 7.697 25.487", "Si 3.842 3.841 26.848", "Si 3.843 5.770 28.201", "Si 5.768 1.920 29.581", "Si 5.769 3.857 30.931", "Si 7.694 7.683 32.292", "Si 3.846 5.770 33.680", "Si 5.771 1.920 34.978", "Si 5.773 3.821 36.381", "Si 7.698 0.709 37.637", "Si 3.846 1.920 33.625", "Si 5.771 5.770 35.058", "Si 5.773 0.019 36.381", "Si 7.698 3.131 37.637", "Si 7.696 5.770 33.680", "Si 1.921 1.920 34.978", "Si 1.923 3.821 36.381", "Si 3.848 0.709 37.637", "Si 7.696 1.920 33.625", "Si 1.921 5.770 35.058", "Si 1.923 0.019 36.381", "Si 3.848 3.131 37.637", "Co 5.773 3.785 38.724", "Si 7.698 3.821 40.020", "Si 5.776 5.769 39.961", "Co 3.849 1.920 41.366", "Si 5.774 1.919 42.620", "Si 3.850 3.871 42.597", "Co 1.926 7.679 43.889", "Co 5.773 0.054 38.724", "Si 7.698 0.018 40.020", "Si 5.774 1.920 40.096", "Co 3.851 5.769 41.255", "Si 5.775 5.769 42.556", "Si 3.850 7.667 42.597", "Co 1.926 3.858 43.888", "Co 1.924 3.786 38.724", "Si 3.849 3.821 40.020", "Si 1.926 5.769 39.961", "Co 7.699 1.919 41.366", "Si 1.925 1.919 42.620", "Si 7.700 3.871 42.597", "Co 5.775 7.679 43.889", "Co 1.924 0.054 38.724", "Si 3.849 0.018 40.020", "Si 1.925 1.920 40.096", "Co 7.700 5.769 41.256", "Si 1.926 5.769 42.556", "Si 7.700 7.667 42.597", "Co 5.775 3.858 43.888", "Si 3.850 -0.003 45.192", "Si 1.925 1.919 45.200", "Co 7.700 5.769 46.493", "Si 3.850 3.841 45.192", "Si 1.925 5.769 45.202", "Co 7.700 1.919 46.500", "Si 7.700 -0.003 45.192", "Si 5.775 1.919 45.200", "Co 3.850 5.769 46.493", "Si 7.700 3.841 45.192", "Si 5.775 5.769 45.202", "Co 3.850 1.919 46.500", "Si 1.925 5.768 47.794", "Si 7.699 7.688 47.800", "Co 5.775 3.844 49.102", "Si 7.699 3.842 50.396", "Si 5.774 5.768 50.394", "Co 3.849 1.918 51.686", "Si 5.774 1.919 52.980", "Si 3.849 3.843 52.980", "Si 1.925 1.919 47.794", "Si 7.699 3.849 47.800", "Co 5.775 7.693 49.102", "Si 7.699 7.694 50.396", "Si 5.774 1.919 50.393", "Co 3.849 5.768 51.686", "Si 5.774 5.768 52.980", "Si 3.849 7.693 52.980", "Si 5.775 5.768 47.794", "Si 3.850 7.688 47.800", "Co 1.925 3.844 49.102", "Si 3.850 3.842 50.396", "Si 1.924 5.768 50.394", "Co 0.000 1.918 51.686", "Si 1.924 1.919 52.980", "Si 0.000 3.843 52.980", "Si 5.775 1.919 47.795", "Si 3.850 3.849 47.800", "Co 1.925 7.693 49.102", "Si 3.850 7.694 50.396", "Si 1.924 1.919 50.393", "Co 0.000 5.768 51.686", "Si 1.924 5.768 52.980", "Si 0.000 7.693 52.980"], "doped": ["Si 1.599 5.771 7.754", "Si 1.946 7.696 9.040", "Si 3.868 3.845 10.401", "Si 3.829 5.770 11.762", "Si 5.754 1.920 13.125", "Si 5.755 3.844 14.488", "Si 7.680 7.694 15.851", "Si 7.680 1.919 17.214", "Si 1.598 1.921 7.755", "Si 1.947 3.846 9.040", "Si 3.866 7.695 10.401", "Si 3.829 1.921 11.762", "Si 5.754 5.769 13.125", "Si 5.755 7.694 14.488", "Si 7.680 3.844 15.850", "Si 7.680 5.769 17.213", "Si 5.449 5.771 7.754", "Si 5.796 7.695 9.040", "Si 0.017 3.846 10.401", "Si 7.679 5.770 11.763", "Si 1.904 1.920 13.125", "Si 1.905 3.844 14.488", "Si 3.830 7.694 15.851", "Si 3.830 1.919 17.214", "Si 5.449 1.921 7.754", "Si 5.797 3.846 9.039", "Si 0.017 7.695 10.401", "Si 7.679 1.921 11.763", "Si 1.904 5.769 13.125", "Si 1.905 7.694 14.488", "Si 3.830 3.844 15.851", "Si 3.830 5.769 17.213", "H 0.125 5.770 7.552", "H 2.165 5.771 6.381", "H 2.165 1.922 6.381", "H 0.125 1.922 7.552", "H 3.975 5.770 7.552", "H 6.015 5.771 6.381", "H 3.975 1.921 7.552", "H 6.015 1.921 6.381", "Si 1.905 5.769 18.576", "Si 1.906 7.693 19.940", "Si 3.832 3.846 21.303", "Si 3.833 5.770 22.668", "Si 5.758 1.919 24.026", "Si 5.760 3.841 25.391", "Si 7.686 7.699 26.756", "Si 7.687 1.921 28.126", "Si 1.912 5.767 29.468", "Si 1.912 7.679 30.840", "Si 3.842 3.860 32.212", "Si 1.905 1.920 18.577", "Si 1.906 3.845 19.940", "Si 3.832 7.693 21.302", "Si 3.833 1.919 22.664", "Si 5.758 5.770 24.032", "Si 5.760 7.698 25.394", "Si 7.685 3.841 26.753", "Si 7.686 5.768 28.109", "Si 1.911 1.923 29.496", "Si 1.912 3.860 30.851", "Si 3.838 7.681 32.199", "Si 5.755 5.769 18.576", "Si 5.756 7.693 19.939", "Si 7.681 3.846 21.303", "Si 7.682 5.770 22.668", "Si 1.909 1.919 24.026", "Si 1.910 3.842 25.390", "Si 3.834 7.699 26.756", "Si 3.835 1.921 28.127", "Si 5.762 5.769 29.468", "Si 5.762 7.684 30.837", "Si 7.683 3.861 32.213", "Si 5.755 1.920 18.577", "Si 5.756 3.845 19.940", "Si 7.681 7.693 21.302", "Si 7.683 1.919 22.664", "Si 1.909 5.770 24.031", "Si 1.910 7.697 25.392", "Si 3.834 3.841 26.754", "Si 3.837 5.768 28.109", "Si 5.762 1.922 29.490", "Si 5.763 3.857 30.844", "Si 7.685 7.682 32.201", "Si 3.837 5.777 33.600", "Si 5.762 1.866 34.865", "Si 5.756 3.771 36.231", "Si 7.707 0.733 37.575", "Si 3.824 1.915 33.535", "Si 5.760 5.779 34.990", "Si 5.762 0.025 36.349", "Si 7.706 3.105 37.554", "Si 7.686 5.778 33.603", "Si 1.914 1.913 34.909", "Si 1.913 3.832 36.291", "Si 3.824 0.745 37.581", "Si 7.701 1.916 33.537", "Si 1.913 5.779 34.973", "Si 1.919 0.011 36.323", "Si 3.809 3.122 37.575", "Ti 5.774 4.365 38.745", "Si 7.841 3.745 40.064", "Si 5.771 6.341 40.160", "Co 3.815 1.937 41.364", "Si 5.774 1.916 42.602", "Si 3.850 3.889 42.610", "Co 1.927 7.669 43.858", "Co 5.767 0.255 38.701", "Si 7.759 0.100 39.990", "Si 5.787 2.113 40.075", "Co 3.878 5.765 41.185", "Si 5.771 5.760 42.595", "Si 3.851 7.672 42.587", "Co 1.927 3.880 43.887", "Co 1.895 3.866 38.627", "Si 3.675 3.767 40.041", "Si 1.922 5.819 39.897", "Co 7.742 1.921 41.382", "Si 1.933 1.931 42.632", "Si 7.703 3.884 42.615", "Co 5.774 7.679 43.883", "Co 1.916 0.054 38.654", "Si 3.778 0.099 39.987", "Si 1.922 1.931 40.008", "Co 7.664 5.759 41.185", "Si 1.923 5.771 42.508", "Si 7.699 7.659 42.592", "Co 5.776 3.861 43.887", "Si 3.844 -0.007 45.188", "Si 1.927 1.917 45.185", "Co 7.701 5.768 46.493", "Si 3.848 3.841 45.192", "Si 1.926 5.780 45.194", "Co 7.701 1.917 46.488", "Si 7.706 -0.007 45.188", "Si 5.776 1.920 45.187", "Co 3.849 5.768 46.492", "Si 7.704 3.841 45.193", "Si 5.775 5.776 45.203", "Co 3.850 1.917 46.489", "Si 1.926 5.770 47.794", "Si 7.700 7.691 47.798", "Co 5.774 3.844 49.098", "Si 7.700 3.843 50.396", "Si 5.774 5.772 50.400", "Co 3.849 1.918 51.686", "Si 5.774 1.919 52.980", "Si 3.850 3.843 52.980", "Si 1.926 1.916 47.792", "Si 7.696 3.843 47.795", "Co 5.774 7.696 49.096", "Si 7.699 7.694 50.392", "Si 5.774 1.917 50.398", "Co 3.849 5.768 51.686", "Si 5.774 5.768 52.980", "Si 3.850 7.693 52.980", "Si 5.775 5.772 47.799", "Si 3.848 7.691 47.798", "Co 1.924 3.842 49.097", "Si 3.849 3.843 50.396", "Si 1.924 5.771 50.402", "Co 0.000 1.918 51.686", "Si 1.924 1.919 52.980", "Si 0.000 3.843 52.980", "Si 5.776 1.922 47.792", "Si 3.851 3.843 47.795", "Co 1.924 7.693 49.099", "Si 3.849 7.693 50.392", "Si 1.924 1.917 50.400", "Co 0.000 5.768 51.686", "Si 1.924 5.768 52.980", "Si 0.000 7.693 52.980"]}, "notes_on_the_results": {"warnings": ["At the interface r²SCAN puts Ti 1.52 eV lower as an interstitial, so the main values aren't those of its lowest site.", "At the interface, the lowest site is a distorted one only at the higher density, and the lower density's values take an undistorted one.", "Inside CoSi₂, r²SCAN puts Ti 2.00 eV lower as an interstitial, so the main value from there isn't counted from its lowest site.", "In r²SCAN the segregation energy from CoSi₂ changes by +0.28 eV at the lower density, so the main value isn't a lone dopant's."]}, "run_times": ["r²SCAN relaxation in our DFT code, 33 runs (172 to 344 atoms): 139 to 1,268 s each on 16 vCPUs (AMD EPYC).", "search of the dopant's sites with the learned potential PET-MAD (172 atoms): 818 s on 16 vCPUs (AMD EPYC).", "r²SCAN single point in our DFT code, 25 runs (2 to 344 atoms): 3 to 774 s each on 16 vCPUs (AMD EPYC).", "r²SCAN single point in our DFT code (173 atoms): 819 s on 32 vCPUs (AMD EPYC).", "run in our DFT code that needed a larger machine, 4 runs (172 atoms): 445 to 614 s each on 32 vCPUs (AMD EPYC, Intel Xeon).", "HSE06 single point in our DFT code, 5 runs (172 to 173 atoms): 457 to 623 s each on 60 vCPUs (Intel Xeon).", "HSE06 single point in our DFT code, 5 runs (172 to 173 atoms): 307 to 388 s each on 32 vCPUs (AMD EPYC).", "HSE06 single point in our DFT code (2 atoms): 7 s on 16 vCPUs (AMD EPYC).", "HSE06 single point in our DFT code (3 atoms): 41 s on 16 vCPUs (AMD EPYC).", "r²SCAN band edges of a bulk crystal in our DFT code, 2 runs (2 atoms): 5 s each on 16 vCPUs (AMD EPYC).", "HSE06 band edges of a bulk crystal in our DFT code (2 atoms): 7 s on 16 vCPUs (AMD EPYC)."]}